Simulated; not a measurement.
{"material": "amorphous Hf₀.₉Ti₀.₁O₂ on monolayer MoS₂", "family": "amorphous insulators on monolayer channels", "design": {"channel": "MoS2", "host": "Hf", "guest": "Ti", "share": 0.1, "nitrogen": 0}, "what": "one cell of amorphous Hf₀.₉Ti₀.₁O₂", "formula": "Hf30Ti3O66", "method": "Quenched from the melt with the learned potential PET-MAD, which also gave the vibrations, and relaxed with its cell in r²SCAN (our DFT code). The gap with vibrations is from one snapshot, so its difference from the gap at rest is noisy. A gap is at Γ. It passes over one filled level for every 20 anions, and up to as many empty ones that are spread over fewer than ten atoms. The optical permittivity is from r²SCAN in VASP.", "check_against_measurements": {"summary": "This method failed its check, against 20 barriers for holes by photoemission on MoS₂ and WS₂ of one or more layers. A change of insulator was 1.31 eV off (root mean square), where 0.5 was allowed and predicting no change gives 1.28. The values were 1.0 eV off, and the worst, one each of TiO₂ and ZnO, 2.5 eV. Three changes of channel on silica were 0.95 eV off, against 0.57. Six conduction edges by internal photoemission were from 0.4 eV too low to 1.4 eV too high. These figures are from before hydrogen was tethered to the anions in the melt. The channel's gap, which the barrier for electrons subtracts, is unchecked, as are the density, the permittivity and the bonds.", "properties": {}}, "caveats": ["By our own rule, a cell is partly crystallised if its cations' strongest Bragg peak is over half a perfect crystal's. Glassy ones have 0.15 to 0.4 of it, and some lie between.", "The hybrid's gaps of these glasses can miss those of real films by about 2 eV either way. Silica's is 9.9 eV against a measured 8.9 (Afanas'ev and Stesmans, 2000)."], "quench_ps": 14.4, "partly_crystallised": false, "density_g_cm3": 8.663, "optical_permittivity_zz": 4.25, "gap_ev": {"r2scan": 4.111, "hse06": 5.365, "dielectric_dependent_pbe0": 5.992, "dielectric_dependent_pbe0_with_vibrations": 5.761}, "cations": {"Hf": {"anions_around": 6.3, "median_bond_angstrom": 2.101}, "Ti": {"anions_around": 5.333, "median_bond_angstrom": 1.962}}, "largest_force_left_ev_angstrom": 0.027, "structure_from_learned_potential": {"lattice_angstrom": [[10.827, 0.0, 0.0], [0.0, 10.827, 0.0], [0.0, 0.0, 10.827]], "sites_fractional": [["O", 0.5086, 0.2879, 0.8574], ["Hf", 0.0286, 0.556, 0.609], ["O", 0.5388, 0.3546, 0.2893], ["O", 0.1841, 0.5359, 0.102], ["Hf", 0.6933, 0.0367, 0.8933], ["Ti", 0.0475, 0.0462, 0.6633], ["O", 0.7729, 0.9421, 0.5281], ["Hf", 0.8435, 0.3929, 0.0986], ["O", 0.2716, 0.0306, 0.0201], ["O", 0.1961, 0.5589, 0.523], ["Hf", 0.1985, 0.1008, 0.4194], ["O", 0.8553, 0.117, 0.9213], ["O", 0.6527, 0.1144, 0.3666], ["O", 0.1861, 0.9261, 0.7411], ["O", 0.0745, 0.4009, 0.7016], ["Hf", 0.4108, 0.1354, 0.9482], ["Hf", 0.7529, 0.4317, 0.4958], ["Hf", 0.8335, 0.0881, 0.4376], ["O", 0.9522, 0.9123, 0.7404], ["Hf", 0.8785, 0.0853, 0.1357], ["O", 0.9105, 0.1414, 0.6297], ["O", 0.9222, 0.6587, 0.7541], ["O", 0.9672, 0.2526, 0.0666], ["Hf", 0.5708, 0.1815, 0.1979], ["O", 0.3517, 0.1329, 0.7659], ["O", 0.9477, 0.1704, 0.295], ["O", 0.9523, 0.7416, 0.5181], ["O", 0.4268, 0.2549, 0.0986], ["O", 0.2563, 0.2825, 0.9284], ["O", 0.1267, 0.2779, 0.4212], ["O", 0.7471, 0.7155, 0.9225], ["O", 0.1762, 0.1455, 0.6066], ["Hf", 0.0747, 0.7914, 0.8136], ["O", 0.1909, 0.2385, 0.1712], ["O", 0.4392, 0.5009, 0.0886], ["O", 0.6704, 0.469, 0.0319], ["O", 0.8687, 0.9577, 0.2941], ["O", 0.8351, 0.2759, 0.4535], ["O", 0.4947, 0.9745, 0.8417], ["Ti", 0.0453, 0.5941, 0.1665], ["Hf", 0.3253, 0.6114, 0.6587], ["Hf", 0.2931, 0.3875, 0.1492], ["Hf", 0.0029, 0.8426, 0.3633], ["O", 0.6592, 0.7158, 0.6291], ["O", 0.9684, 0.7712, 0.1838], ["O", 0.0001, 0.4395, 0.2257], ["Hf", 0.4269, 0.3602, 0.445], ["O", 0.4124, 0.7701, 0.7319], ["Hf", 0.2185, 0.2881, 0.7368], ["Hf", 0.8176, 0.8144, 0.6401], ["O", 0.6622, 0.5676, 0.4103], ["O", 0.7935, 0.4571, 0.674], ["O", 0.3487, 0.4888, 0.7968], ["O", 0.5123, 0.7903, 0.0121], ["O", 0.4482, 0.5289, 0.5346], ["O", 0.4693, 0.6413, 0.2963], ["O", 0.4838, 0.004, 0.2248], ["Hf", 0.4957, 0.0191, 0.42], ["Hf", 0.2852, 0.6379, 0.3618], ["O", 0.3641, 0.3082, 0.6145], ["O", 0.0672, 0.1723, 0.8145], ["O", 0.9043, 0.5816, 0.0551], ["Hf", 0.365, 0.9582, 0.6911], ["O", 0.5909, 0.5777, 0.8209], ["O", 0.7429, 0.2214, 0.1399], ["O", 0.0332, 0.996, 0.4918], ["O", 0.121, 0.7822, 0.9869], ["Hf", 0.1227, 0.1747, 0.0146], ["Ti", 0.9853, 0.3302, 0.3633], ["O", 0.5771, 0.0988, 0.0228], ["O", 0.357, 0.7356, 0.5004], ["O", 0.595, 0.3218, 0.5412], ["O", 0.1111, 0.6777, 0.3159], ["O", 0.9402, 0.4773, 0.4667], ["Hf", 0.7838, 0.5499, 0.8408], ["O", 0.522, 0.052, 0.6043], ["Hf", 0.5707, 0.7757, 0.8411], ["O", 0.5567, 0.8483, 0.3861], ["Hf", 0.6046, 0.5196, 0.2136], ["O", 0.0398, 0.0152, 0.0732], ["O", 0.3788, 0.1788, 0.3843], ["O", 0.3067, 0.45, 0.3231], ["O", 0.3224, 0.9793, 0.5029], ["O", 0.767, 0.4414, 0.2581], ["Hf", 0.4966, 0.8128, 0.1943], ["Hf", 0.5291, 0.2195, 0.6819], ["Hf", 0.807, 0.7608, 0.0893], ["Hf", 0.8814, 0.2411, 0.7888], ["O", 0.158, 0.661, 0.7243], ["Hf", 0.5479, 0.6895, 0.4825], ["O", 0.7712, 0.9409, 0.0546], ["O", 0.1474, 0.9539, 0.2958], ["O", 0.6681, 0.7062, 0.1886], ["O", 0.6998, 0.1792, 0.76], ["O", 0.7073, 0.8925, 0.7829], ["Hf", 0.1855, 0.8962, 0.1158], ["O", 0.8569, 0.3904, 0.8986], ["Hf", 0.4902, 0.459, 0.9182], ["O", 0.3126, 0.7886, 0.2068]]}, "structure_after_r2scan": {"lattice_angstrom": [[10.93, 0.012, -0.262], [0.012, 10.694, -0.012], [-0.262, -0.012, 10.754]], "sites_fractional": [["O", 0.5072, 0.2815, 0.86], ["Hf", 0.0382, 0.5637, 0.5975], ["O", 0.552, 0.3542, 0.3031], ["O", 0.1746, 0.5338, 0.0974], ["Hf", 0.6963, 0.0402, 0.8944], ["Ti", 0.0489, 0.0563, 0.6689], ["O", 0.767, 0.9358, 0.5267], ["Hf", 0.8378, 0.3942, 0.0979], ["O", 0.2709, 0.0317, 0.0195], ["O", 0.2028, 0.5578, 0.5178], ["Hf", 0.1775, 0.113, 0.4131], ["O", 0.8525, 0.1302, 0.9228], ["O", 0.6431, 0.1082, 0.376], ["O", 0.1829, 0.9315, 0.7426], ["O", 0.0795, 0.4117, 0.7013], ["Hf", 0.4139, 0.131, 0.9533], ["Hf", 0.7448, 0.4139, 0.4767], ["Hf", 0.8346, 0.0803, 0.4397], ["O", 0.9526, 0.9155, 0.7461], ["Hf", 0.8884, 0.0842, 0.1382], ["O", 0.9041, 0.1456, 0.6255], ["O", 0.9266, 0.6544, 0.7465], ["O", 0.9691, 0.2581, 0.0722], ["Hf", 0.5805, 0.181, 0.2041], ["O", 0.3445, 0.1335, 0.7688], ["O", 0.9884, 0.1577, 0.3122], ["O", 0.9559, 0.7419, 0.518], ["O", 0.4338, 0.2566, 0.1025], ["O", 0.2562, 0.2895, 0.9371], ["O", 0.1399, 0.3027, 0.4273], ["O", 0.7468, 0.705, 0.9157], ["O", 0.166, 0.1557, 0.6049], ["Hf", 0.079, 0.792, 0.8122], ["O", 0.195, 0.2362, 0.1728], ["O", 0.4323, 0.5076, 0.0876], ["O", 0.6542, 0.4487, 0.0448], ["O", 0.8665, 0.9595, 0.2935], ["O", 0.8312, 0.2666, 0.4214], ["O", 0.4972, 0.9789, 0.8435], ["Ti", 0.0443, 0.595, 0.169], ["Hf", 0.3299, 0.6088, 0.6574], ["Hf", 0.291, 0.3868, 0.1381], ["Hf", 0.0063, 0.8419, 0.3632], ["O", 0.6804, 0.6891, 0.6427], ["O", 0.9662, 0.7742, 0.1824], ["O", 0.0017, 0.4402, 0.2314], ["Hf", 0.4215, 0.3552, 0.4437], ["O", 0.417, 0.7714, 0.7285], ["Hf", 0.2242, 0.3026, 0.7405], ["Hf", 0.8221, 0.8162, 0.6453], ["O", 0.6665, 0.5709, 0.4134], ["O", 0.7904, 0.4202, 0.6639], ["O", 0.3405, 0.4759, 0.7918], ["O", 0.5169, 0.7937, 0.0137], ["O", 0.4523, 0.5295, 0.5349], ["O", 0.4741, 0.642, 0.3002], ["O", 0.4813, 0.0039, 0.2212], ["Hf", 0.4802, 0.0195, 0.4189], ["Hf", 0.2919, 0.6399, 0.3571], ["O", 0.3627, 0.3082, 0.6127], ["O", 0.0619, 0.183, 0.8136], ["O", 0.8988, 0.5806, 0.0671], ["Hf", 0.3578, 0.9601, 0.6871], ["O", 0.5785, 0.5727, 0.8212], ["O", 0.7561, 0.2158, 0.1606], ["O", 0.0293, 0.9926, 0.4968], ["O", 0.1243, 0.7819, 0.9875], ["Hf", 0.1195, 0.178, 0.0109], ["Ti", 0.992, 0.333, 0.3656], ["O", 0.5866, 0.1013, 0.0272], ["O", 0.3625, 0.7373, 0.4989], ["O", 0.5897, 0.3153, 0.5434], ["O", 0.1146, 0.68, 0.3177], ["O", 0.9335, 0.4693, 0.4723], ["Hf", 0.7725, 0.5534, 0.7992], ["O", 0.5133, 0.0466, 0.6053], ["Hf", 0.5718, 0.7776, 0.8451], ["O", 0.5518, 0.8486, 0.3936], ["Hf", 0.6028, 0.5198, 0.2174], ["O", 0.0428, 0.0172, 0.0687], ["O", 0.368, 0.1797, 0.3802], ["O", 0.314, 0.4523, 0.3138], ["O", 0.3087, 0.9852, 0.5024], ["O", 0.7703, 0.4491, 0.2594], ["Hf", 0.4995, 0.8126, 0.1981], ["Hf", 0.5239, 0.2157, 0.683], ["Hf", 0.8037, 0.7546, 0.0869], ["Hf", 0.8698, 0.2532, 0.7809], ["O", 0.1669, 0.6703, 0.7171], ["Hf", 0.5534, 0.6866, 0.4896], ["O", 0.7824, 0.9396, 0.0484], ["O", 0.1458, 0.9501, 0.296], ["O", 0.6692, 0.707, 0.1904], ["O", 0.6964, 0.1793, 0.7558], ["O", 0.7051, 0.8931, 0.7807], ["Hf", 0.1881, 0.8996, 0.1172], ["O", 0.8388, 0.4052, 0.8958], ["Hf", 0.4918, 0.4525, 0.9257], ["O", 0.3162, 0.7875, 0.2073]]}, "run_times": ["r²SCAN and HSE06 on the channel in our DFT code, 2 runs (3 to 12 atoms): 8 to 30 s each on 16 vCPUs (AMD EPYC, Intel Xeon).", "melt, quench and vibrations of the glass with PET-MAD, 6 runs (99 atoms): 1,401 to 1,451 s each on 4 vCPUs (AMD EPYC).", "r²SCAN relaxation of the glass in our DFT code, 6 runs (99 atoms): 182 to 562 s each on 16 vCPUs (AMD EPYC).", "levels of the glass in our DFT code, once with HSE06 and twice with dielectric-dependent PBE0, 6 runs (99 atoms): 435 to 839 s each on 16 vCPUs (AMD EPYC, Intel Xeon).", "melt and quench of the film with PET-MAD, 16 runs (123 atoms): 1,902 to 2,553 s each on 4 vCPUs (AMD EPYC).", "relaxation of the sheet on the film with PET-MAD and D3, 16 runs (159 atoms): 427 to 635 s each on 4 vCPUs (AMD EPYC).", "r²SCAN+rVV10 relaxation of the stack in our DFT code, 16 runs (159 atoms): 98 to 175 s each on 16 vCPUs (AMD EPYC, Intel Xeon)."]}